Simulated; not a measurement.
{"film": "amorphous In–Ga oxide (In:Ga = 3:1)", "defect": "one or two trapped holes", "series": "Trapped holes in amorphous In–Ga oxide (In:Ga = 3:1), from site to site", "method": "Plane-wave PAW DFT in our DFT code, at the one k-point (¼, ¼, ¼) and at the film's own fixed lattice. r²SCAN found the structures, with the middle of a smooth cutoff at 330 eV in the searches and then at 540 eV. HSE06, DD-PBE0 and HISS are single points at those structures, at 510 eV. DD-PBE0 has 1/ε∞ = 0.255 of exact exchange, by the film's calculated ε∞, and HISS is a double range-separated hybrid. An even number of electrons was relaxed without spin, and then tested for a lower magnetic state in r²SCAN, but not in the hybrids. \"HSE06, relaxed\" is no single point, but has each structure converged again in HSE06. At each charge DFT relaxed starting structures about the site. Where a first round of those gave a form of the wanted sort, with an even number of electrons, a learned potential proposed more. The lowest form of that sort was taken, which needn't be the lowest in the cell. Where hops were searched, it then settled, step by step, into any lower minimum that it reaches with its charge kept, either over less than 0.2 eV or, if that minimum is no hop away, by a way no higher than its lowest hop. The film wasn't annealed about it. No atom comes or goes, and charge 0 is the perfect film. At +2 two O are bonded, as a peroxide. The first starts lay within about 3.5 Å of the chosen O, and were followed wherever they relaxed to. At +1 one hole is trapped, within 4.2 Å of the chosen O, and may lie on other atoms. A single hole counts as trapped if two atoms have at least 0.45 of its spin in r²SCAN, by Hirshfeld's moments. r²SCAN tends to spread a hole, and to distort the film too little about it. It may find none where a hybrid would, and the hybrids' single points may bind one too weakly. That, or a missed form, would make the correlation energy U too low. So a hole was also relaxed in HSE06 directly, with the metals pushed back from one O near the defect, and the spin set there. It began from r²SCAN's lowest minimum, or from the form with no hole, and r²SCAN's starts may include its result. In \"HSE06, relaxed\", levels and comparisons between sites take the lower of the two forms, unless that hole went over 4.2 Å away. Where it's over 0.1 eV the lower, those comparisons leave out the other methods' values that involve this charge, as a film's means always do. They leave out those values in every method where HSE06's hole didn't stay at the defect, and r²SCAN's lies over 0.2 eV above one that spread or went elsewhere. A formation energy has the Fermi level at the same method's conduction edge and has Kumagai and Oba's correction for a charge's images. A level (q/q′) is the Fermi level at which those charges' lowest forms tie. Unless they say otherwise, levels are counted from the same method's conduction edge in the perfect cell, with its atoms at rest, so a positive one is in the band. The valence edge is that cell's highest filled level, and a level under it means that the holes would rather be in the band. Two charges' forms may lie at different places, and what is calculated from both then includes the energy of that move. The edges are from a 2×2×2 mesh through Γ. Electrons that spread over more than a quarter of the atoms are the band's, and give no value. Atoms' charges and spins, lengths and harmonic wavenumbers are r²SCAN's, the last with all but the defect's own atoms held. A free energy adds the ideal gases, those atoms' modes and an O₂'s spin states, less the chosen O's three modes for each O of the film that those atoms include or replace, and no other change in the film's vibrations or edges. To see whether the glass itself had relaxed, each of r²SCAN's forms was undone and relaxed, which can miss a gain. A form one hop away wasn't, and may include one. It's the end of a hop that was recorded, and others may end lower. In, Ga and Zn count as bonded to O, F or N within 2.65, 2.35 and 2.5 Å, and to Cl within 0.35 more. Two anions are bonded within 2.1 Å, or 2.3 with Cl. A metal's count of O leaves out an added O₂. Its bond to O is broken or made if it passes that length by 0.15 Å on both sides. Coordinates are in Å from the middle of the defect's anions, or from the O that has most of a lone hole, as are a form's distances to the chosen site and to other forms. The film's change leaves out any atom that is added or taken out, with its bonds.", "film's_making": "The film is modelled by 8 cubic, periodic and stoichiometric cells of 180 atoms, with no surface and no hydrogen of their own. A learned potential cooled each from a melt, at 10 K/ps from 1,900 to 700 K, at no pressure. r²SCAN relaxed the cells to zero pressure, though a cube keeps a shear stress of about 1 GPa, and aged them: it put a vacancy (neutral, and +2) or a proton at each O, or a hydride beside each metal atom, relaxed, undid that and relaxed again, and kept any form that was over 0.04 eV lower with no O–O or metal–metal bond. A wider search can still find lower ones. A sputtered or ALD film isn't made so, and its structure may differ.", "known_errors": "At 30 sites of ten such defects in three compositions, r²SCAN's search was repeated with up to twice the starts and other random shakes. Of their 55 forms, 51 kept their energy within 0.05 eV. The other four differed by 0.3 to 0.5 eV (20 to 35% of r²SCAN's mean gap), two each way, so a search can miss a lower form. In cells four times as large, relaxed again in r²SCAN at the lower cutoff and with no new search, 55 formation energies moved by 0.13 eV, and 39 levels by 0.12 (root mean squares; both about 9% of that gap). Those of charged added O, of two holes and of two trapped electrons moved by up to 0.5. One lone hole spread further there. At the same structures, 16 r²SCAN levels differed in VASP by 0.04 eV, and 47 formation energies by 0.08 (root mean squares; 3 and 6% of that gap). From each method's conduction edge, 27 two-electron levels of added O, and of N, F or Cl in an O's place, lay on average 0.60 eV higher in r²SCAN than in the RPA with G₀W₀'s edge, and 0.42 higher in HSE06 (20 and 14% of G₀W₀'s gap). DD-PBE0's and HISS's differed from the RPA's by 2 and 4% of it (root mean squares).", "lab_check": "No energy or level of this defect in an amorphous film was compared with a measurement, so those and their trends with composition are unchecked. We found no sound measured energy of a peroxide of In, Ga or Zn. In crystals, the enthalpies of making Li₂O₂, SrO₂ and BaO₂ from their metals' oxides and O₂ were compared with measured ones, at 298 K and with r²SCAN's harmonic modes. HSE06's were too high by 0.29 eV for each added O (a root mean square; 49% of their size), which misses our bar of 0.2 eV, DD-PBE0's by 49%, HISS's by 41% and r²SCAN's by 27%. HSE06's changes between metals were off by 17% of the measured changes, within our bar of 50%. In crystalline β-Ga₂O₃ a spin resonance is put down to a hole that traps itself on one O, though that is disputed. r²SCAN's search found none there, which is a miss. HSE06's direct relaxation was added after that, and so doesn't count, but traps one, with its level 0.14 eV (3% of the gap) over the valence edge. HSE06's gap of amorphous InGaZnO₄ is 21% under measured ones, and DD-PBE0's and HISS's are 8 to 9% over.", "cell": {"atoms": "In54 Ga18 O108", "side_Å": 13.26, "film's_density_g/cm³": 6.51}, "site": "cell 7, site 84, an O that was chosen for having the largest share of its cell's highest filled level in r²SCAN", "that_O_in_the_perfect_film": {"its_metals_(and_how_many_O_each_has)": "In at 2.01 Å (5 O), In at 2.09 Å (6 O), In at 2.11 Å (6 O)", "Bader_charge_e": -1.26, "electron's_potential_energy_over_the_mean_at_O_eV": 0.82, "atoms_within_3.5_Å_of_it_xyz": "O 0.00 0.00 0.00; In 0.00 -1.67 1.12; In -1.89 -0.18 -0.86; In 1.69 1.27 0.02; O -0.51 -0.13 -2.64; O -0.79 2.57 -0.30; O 2.48 -0.26 1.36; O -1.98 -2.04 0.45; O -0.66 -0.45 2.87; Ga 1.23 0.39 -2.70; O 1.12 2.12 1.86; O 2.58 -0.24 -1.60; O 1.22 -2.90 -0.07; O 1.47 2.16 -1.92; O -3.04 1.03 0.74"}, "cell's_gap_eV": {"r²SCAN": 1.27, "HSE06": 2.28, "DD-PBE0": 3.02, "HISS": 3.25, "HSE06, relaxed": 2.34}, "calculated_static_permittivity_in_the_correction": 15.0, "charges": [{"charge": "+2", "starting_structures": "49, of which 1 shared their charge with a band, or had no bond to hold it", "it_is": "a peroxide ion", "bonds": ["O–O at 1.472 Å"], "its_anions": [{"atom": "O", "its_metals_(and_how_many_O_each_has)": "Ga at 1.88 Å (4 O), In at 2.22 Å (6 O)", "Bader_charge_e": -0.73}, {"atom": "O", "its_metals_(and_how_many_O_each_has)": "In at 2.26 Å (5 O), In at 2.29 Å (6 O)", "Bader_charge_e": -0.65}], "from_the_chosen_site_Å": 1.6, "film's_change": {"furthest_move": "In by 1.06 Å", "move_over_0.5_Å": "1 In and 2 O", "bonds_broken": "3 In–O", "bonds_made": "1 In–O"}, "atoms_within_3.5_Å_xyz": "O 0.18 -0.09 -0.71; O -0.18 0.09 0.71; Ga 1.79 0.76 -1.19; In -2.43 -0.26 0.95; In -0.90 -1.41 -2.13; In 0.35 -1.31 2.40; O 3.04 0.16 0.00; O -2.55 -1.53 -0.71; O -0.27 2.85 1.28; O 1.90 2.51 -0.43; O -0.41 -3.06 -0.87; O -1.64 -1.90 2.04; O 1.65 -2.46 1.34; In 2.30 1.83 1.53; O -3.16 1.40 -0.15", "its_own_atoms'_wavenumbers_cm⁻¹": [889, 575, 338, 319, 228, 148], "formation_energy_eV": {"r²SCAN": 2.16, "HSE06": 2.3, "DD-PBE0": 2.95, "HISS": 3.16, "HSE06, relaxed": 2.33}, "of_which_the_images'_correction_in_r²SCAN_eV": 0.36}, {"charge": "+1", "starting_structures": "11", "atoms_with_at_least_0.1_of_the_hole's_spin": [{"atom": "O", "its_metals_(and_how_many_O_each_has)": "In at 2.11 Å (5 O), In at 2.17 Å (6 O), In at 2.26 Å (6 O)", "Bader_charge_e": -0.92, "spin": 0.58}, {"atom": "O", "its_metals_(and_how_many_O_each_has)": "Ga at 1.85 Å (4 O), In at 2.13 Å (6 O), In at 2.31 Å (6 O)", "Bader_charge_e": -1.12, "spin": 0.31, "from_the_first_Å": 2.31}], "from_the_chosen_site_Å": 0.15, "film's_change": {"furthest_move": "O by 0.26 Å"}, "atoms_within_3.5_Å_xyz": "O 0.00 0.00 0.00; In 0.07 -1.71 1.22; In -2.05 -0.28 -0.66; In 1.83 1.31 0.15; O -0.40 -0.25 -2.26; O -0.74 2.55 -0.14; O -1.93 -2.08 0.59; Ga 1.31 0.39 -2.56; O 2.50 -0.28 1.47; O -0.59 -0.47 2.91; O 2.64 -0.23 -1.43; O 1.16 2.08 1.98; O 1.27 -2.87 0.01; O 1.52 2.15 -1.78; O -3.01 0.99 0.89", "formation_energy_eV": {"r²SCAN": 1.18, "HSE06": 1.52, "DD-PBE0": 1.85, "HISS": 2.06, "HSE06, relaxed": 1.54}, "of_which_the_images'_correction_in_r²SCAN_eV": 0.09, "the_hole_as_it_relaxed_in_HSE06_directly,_with_that_method's_lengths_and_spins": {"atoms_with_at_least_0.1_of_the_hole's_spin": [{"atom": "O", "its_metals_(and_how_many_O_each_has)": "In at 2.12 Å (5 O), In at 2.21 Å (6 O), In at 2.29 Å (6 O)", "spin": 0.72}, {"atom": "O", "its_metals_(and_how_many_O_each_has)": "Ga at 1.84 Å (4 O), In at 2.12 Å (6 O), In at 2.26 Å (6 O)", "spin": 0.21, "from_the_first_Å": 2.32}], "from_the_chosen_site_Å": 0.13, "from_the_other_charges'_forms_Å": {"+2": 1.5}, "film's_change": {"furthest_move": "O by 0.32 Å"}, "formation_energy_eV": {"HSE06, relaxed": 1.54}}}], "between_the_charges'_forms_in_r²SCAN_Å": {"+2 and +1": 1.5}, "levels_from_the_conduction_edge_eV": {"(+2/0)": {"r²SCAN": -1.08, "HSE06": -1.15, "DD-PBE0": -1.47, "HISS": -1.58, "HSE06, relaxed": -1.17}, "(+2/+1)": {"r²SCAN": -0.98, "HSE06": -0.78, "DD-PBE0": -1.1, "HISS": -1.1, "HSE06, relaxed": -0.79}, "(+1/0)": {"r²SCAN": -1.18, "HSE06": -1.52, "DD-PBE0": -1.85, "HISS": -2.06, "HSE06, relaxed": -1.54}}, "those_levels_over_the_valence_edge_eV": {"(+2/0)": {"r²SCAN": 0.19, "HSE06": 1.13, "DD-PBE0": 1.54, "HISS": 1.67, "HSE06, relaxed": 1.17}, "(+2/+1)": {"r²SCAN": 0.29, "HSE06": 1.5, "DD-PBE0": 1.92, "HISS": 2.14, "HSE06, relaxed": 1.55}, "(+1/0)": {"r²SCAN": 0.09, "HSE06": 0.76, "DD-PBE0": 1.17, "HISS": 1.19, "HSE06, relaxed": 0.8}}, "correlation_energy_U,_the_second_electron's_level_less_the_first's_eV": {"r²SCAN": -0.2, "HSE06": -0.74, "DD-PBE0": -0.75, "HISS": -0.96, "HSE06, relaxed": -0.75}, "note_on_the_runs": "A run of rough relaxations has up to four, with the time of all and the steps of the longest.", "run_times": ["rough r²SCAN relaxations of a search, in our DFT code, 32 runs (180 atoms): 139 to 2,365 s each on 4 vCPUs (AMD EPYC, Intel Xeon).", "relaxations with a learned potential, and not DFT (180 atoms): 7 s on one shared H100.", "r²SCAN relaxation and single point, in our DFT code, 2 runs (180 atoms): 225 to 380 s each on 8 vCPUs (AMD EPYC).", "single points in HSE06, DD-PBE0, HISS, with the search for lower states, in our DFT code, 2 runs (180 atoms): 1,450 to 6,892 s each on 16 vCPUs (AMD EPYC, Intel Xeon).", "HSE06 relaxation and single point, in our DFT code, 3 runs (180 atoms): 935 to 2,946 s each on 16 vCPUs (AMD EPYC, Intel Xeon).", "r²SCAN force constants by finite differences, in our DFT code, 2 runs (180 atoms): 226 to 472 s each on 8 vCPUs (AMD EPYC, Intel Xeon).", "r²SCAN relaxation and single point, in our DFT code (180 atoms): 24 s on one H200.", "rough r²SCAN relaxations of a search, in our DFT code (180 atoms): 9 s on one H200.", "single points in HSE06, DD-PBE0, HISS, with the search for lower states, in our DFT code (180 atoms): 54 s on one H200.", "HSE06 relaxation and single point, in our DFT code (180 atoms): 24 s on one H200.", "single points in r²SCAN, HSE06, DD-PBE0, HISS, with the search for lower states, in our DFT code (180 atoms): 154 s on one H200.", "single points in HSE06, with the search for lower states, in our DFT code (180 atoms): 47 s on one H200."]}